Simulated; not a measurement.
{"formula": "Ba2H3I", "space_group": "P-3m1", "property": "infrared spectrum", "method": {"name": "r²SCAN, from the harmonic vibrations at Γ and the Born charges", "program": "dft", "known_error": "In our tests of r²SCAN on 200 measured infrared and Raman lines of 41 crystals, half of the frequencies were within 1.6% and nine in ten within 7%, soft ones worst, but no intensity was compared with a measurement."}, "notes": ["By symmetry, the optical modes are 2A1g + 2Eg, seen in Raman spectra alone; and 3A2u + 3Eu, seen in infrared spectra alone.", "Only a few kinds of bond are examined in naming a mode's motion, so it may also stretch others.", "The lines are at their harmonic, transverse frequencies. Stability away from Γ wasn't calculated. Intensities are areas, averaged over directions and for a mole of the formula as it's written. A relative one has the largest as 100, and is null where symmetry forbids the line. Brackets give the direction of the field that is absorbed. Only the main shares of the kinetic energy are given.", "The values leave out spin–orbit coupling.", "The remaining notes are on the crystal's structure and ground state.", "The gap in r²SCAN is typically 20 to 30% too narrow, by our tests."], "structure": {"cell": {"a": 4.511, "c": 8.094}, "sites": [["Ba", "2d", "1/3", "2/3", 0.184], ["H", "1a", 0, 0, 0], ["H", "2d", "1/3", "2/3", 0.8564], ["I", "1b", 0, 0, 0.5]], "relaxed_in": "r²SCAN", "starting_structure": "a calculated one from the Materials Project"}, "values": {"infrared_active_lines": 6, "strongest_line_cm-1": 447, "its_intensity_km_per_mol": 6556, "total_intensity_km_per_mol": 11692, "highest_polar_longitudinal_frequency_cm-1": 949, "lines": [{"frequency_cm-1": 65, "symmetry": "Eu (⊥ c)", "relative_intensity": 0, "raman_active": false, "kinetic_energy": "I 69%, Ba 31%"}, {"frequency_cm-1": 68, "symmetry": "Eg", "relative_intensity": null, "raman_active": true, "kinetic_energy": "Ba 100%"}, {"frequency_cm-1": 91, "symmetry": "A2u (∥ c)", "relative_intensity": 0, "raman_active": false, "kinetic_energy": "I 69%, Ba 31%"}, {"frequency_cm-1": 124, "symmetry": "A1g", "relative_intensity": null, "raman_active": true, "kinetic_energy": "Ba 100%"}, {"frequency_cm-1": 447, "symmetry": "Eu (⊥ c)", "relative_intensity": 100, "raman_active": false, "kinetic_energy": "H 99%", "motion": "stretches Ba–H"}, {"frequency_cm-1": 582, "symmetry": "A2u (∥ c)", "relative_intensity": 4, "raman_active": false, "kinetic_energy": "H 100%", "motion": "stretches Ba–H"}, {"frequency_cm-1": 713, "symmetry": "A1g", "relative_intensity": null, "raman_active": true, "kinetic_energy": "H 100%"}, {"frequency_cm-1": 738, "symmetry": "A2u (∥ c)", "relative_intensity": 40, "raman_active": false, "kinetic_energy": "H 99%"}, {"frequency_cm-1": 833, "symmetry": "Eg", "relative_intensity": null, "raman_active": true, "kinetic_energy": "H 100%", "motion": "stretches Ba–H"}, {"frequency_cm-1": 867, "symmetry": "Eu (⊥ c)", "relative_intensity": 33, "raman_active": false, "kinetic_energy": "H 100%", "motion": "stretches Ba–H"}]}, "ground_state": {"method": "r²SCAN", "program": "dft", "energy_above_hull_meV_per_atom": 0, "magnetic_order": "none"}, "notes_on_the_results": {"notes": ["The Born charges, as means over directions and each element's atoms, are 2.33 for Ba, −1.14 for H and −1.25 for I."]}, "run_times": {"this_property": ["r²SCAN DFPT Γ-point phonons, permittivity and Born charges with their ground state (6 atoms, 75 k-points, further k-points of its own for the field's response): 29 s on 4 vCPUs (Intel Xeon 6975P-C)."]}}